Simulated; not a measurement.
{"material": "CuAu(101) on Ta-ended TaN(0001) (tungsten carbide structure)", "family": "metal films on conducting carbides and nitrides", "design": {"metal": "CuAu(101)", "substrate": "theta-TaN(0001):Ta"}, "interface": "CuAu(101) on Ta-ended TaN(0001) (tungsten carbide structure)", "metal_structure": "L1₀", "model": "A clean film on a clean face, at 0 K. It is strained to a common cell with at least six of its atoms to a layer, and never to a smaller one or a multiple of that, even where the two lattices match, so it usually meets the face at many different sites. The work of adhesion is the work to part them, or twice the metal's surface energy if that is less. The contact angle follows from it by the Young–Dupré equation.", "method": "r²SCAN+rVV10 with PAW at 450 eV, in the DFT code. The learned potential PET-MAD searched for the face's reconstruction and the film's placing, and DFT relaxed the lowest that it found, with the ceramic's lower half held and the film's outer layers rigid. There is no dipole correction. Each material's crystal and surface energy, and an insulator's band edges, were calculated once beforehand, and aren't among this design's timed runs.", "check_against_measurements": {"summary": "The work of adhesion was compared with published wetting, mostly read at second hand (Samsonov 1980, Xiao 1996, Nicholas 1998, Frage 2002, and others). Nearly all is of liquid drops, whose works were divided by 0.78, the median ratio of the liquids' measured tensions to the calculated surface energies. Only six pairs on these crystals were scored, too few for a verdict. Changes between Ag, Cu, Co and Ni on TiN were 0.89 J/m² off, against 1.68 for predicting none. The one change of substrate was 2.7 J/m² off, against a single doubtful angle for Co on ZrN, so the least change is supported only for a change of metal. On TiN and TiC, Ag, Cu, Co and Sn came out 0.5 to 1.2 J/m² too high. Pairs that reacted in the laboratory or were disputed were left out, though some are allowed here, such as Co on TiC. The angle was not scored, and the height is unchecked. Those six are all on the rock salt structure. Two that were found later, Cu on Mo₂C and Ag on Ti₂SnC, were missed by 0.1 and 0.2 J/m². The second was calculated to wet fully, so its value is just twice silver's surface energy. The other structures are unchecked, as are films of Sb, Bi and compounds.", "properties": {"work of adhesion": {"bar": "missed, with an error in a change of 1.30 J/m² where at most 0.45 was allowed, on 4 independent changes where 8 were needed", "least_change_taken_as_resolved": "1.5 J/m²"}}}, "warnings": ["This face's ending names its highest atoms, or an ionic crystal's highest cation, which needn't make up its whole outer plane.", "The film is perfectly ordered, and none of its elements is let gather at a face. Its contact angle is only formal."], "caution": "Some of these results are doubtful; see the notes after them.", "work_of_adhesion_J_per_m2": 2.81, "work_to_part_J_per_m2": 4.43, "work_to_part_before_sides_relax_J_per_m2": 4.79, "work_to_part_by_PET_MAD_J_per_m2": 4.41, "given_back_as_sides_relax_J_per_m2": {"film": 0.34, "ceramic": 0.02}, "contact_angle_degrees": 0, "metal_surface_energy_J_per_m2": 1.41, "ceramic_surface_energy_mean_of_both_faces_J_per_m2": 4.51, "first_layer_above_highest_ceramic_atom_angstrom": 2.23, "first_layer_to_nearest_ceramic_atom": {"Au–Ta": {"least_angstrom": 2.77, "mean_angstrom": 2.79, "film_atoms": 7, "film_atoms_near_the_least": 7, "near_means_within_angstrom": 0.35}, "Au–N": {"least_angstrom": 3.7, "mean_angstrom": 3.88, "film_atoms": 7, "film_atoms_near_the_least": 4, "near_means_within_angstrom": 0.35}, "Cu–Ta": {"least_angstrom": 2.61, "mean_angstrom": 2.63, "film_atoms": 7, "film_atoms_near_the_least": 7, "near_means_within_angstrom": 0.35}, "Cu–N": {"least_angstrom": 3.56, "mean_angstrom": 3.78, "film_atoms": 7, "film_atoms_near_the_least": 7, "near_means_within_angstrom": 0.35}}, "in_the_top_angstrom_of_a_cell_of_the_bare_face": "1 Ta", "area_angstrom2": 89.2, "film_principal_strains": [0.042, -0.0524], "angle_as_laid_between_film_shortest_in_plane_bond_and_face_shortest_repeat_degrees": 23.4, "k_mesh": [5, 2, 1], "crystals": ["TaN is indexed in P-6m2, with a = 2.930 Å, c = 2.880 Å, as DFT relaxed it. It started from the Crystallography Open Database's entry 1538016, which PET-MAD relaxed first.", "CuAu is indexed in P4/mmm, with a = 2.845 Å, c = 3.533 Å, as DFT relaxed it. It started from the Crystallography Open Database's entry 9004223, which PET-MAD relaxed first."], "structure_relaxed_by_PET_MAD": {"cell_angstrom": [[4.395, -2.537, 0.0], [8.789, 15.224, 0.0], [0.0, 0.0, 27.004]], "elements": ["Ta", "Ta", "Ta", "Ta", "Ta", "Ta", "Ta", "Ta", "Ta", "Ta", "Ta", "Ta", "N", "N", "N", "N", "N", "N", "N", "N", "N", "N", "N", "N", "Ta", "Ta", "Ta", "Ta", "Ta", "Ta", "Ta", "Ta", "Ta", "Ta", "Ta", "Ta", "N", "N", "N", "N", "N", "N", "N", "N", "N", "N", "N", "N", "Ta", "Ta", "Ta", "Ta", "Ta", "Ta", "Ta", "Ta", "Ta", "Ta", "Ta", "Ta", "N", "N", "N", "N", "N", "N", "N", "N", "N", "N", "N", "N", "Cu", "Cu", "Cu", "Cu", "Cu", "Cu", "Cu", "Au", "Au", "Au", "Au", "Au", "Au", "Au", "Cu", "Cu", "Cu", "Cu", "Cu", "Cu", "Cu", "Au", "Au", "Au", "Au", "Au", "Au", "Au", "Cu", "Cu", "Cu", "Cu", "Cu", "Cu", "Cu", "Au", "Au", "Au", "Au", "Au", "Au", "Au", "Cu", "Cu", "Cu", "Cu", "Cu", "Cu", "Cu", "Au", "Au", "Au", "Au", "Au", "Au", "Au"], "positions_angstrom": [[7.294, 12.698, 12.394], [10.233, 12.71, 12.354], [5.863, 10.144, 12.421], [8.796, 10.158, 12.383], [4.447, 7.606, 12.397], [7.344, 7.588, 12.384], [2.973, 5.052, 12.393], [5.898, 5.031, 12.378], [1.442, 2.536, 12.386], [4.391, 2.535, 12.416], [-0.032, 0.006, 12.355], [2.899, 0.02, 12.381], [8.8, 8.462, 10.929], [7.315, 11.0, 10.935], [7.334, 5.916, 10.919], [5.874, 8.46, 10.934], [5.866, 3.364, 10.927], [4.416, 5.915, 10.925], [4.383, 0.852, 10.929], [2.927, 3.375, 10.933], [11.699, 13.545, 10.911], [1.448, 0.852, 10.925], [10.244, 11.004, 10.927], [8.769, 13.541, 10.912], [7.318, 12.688, 9.49], [10.247, 12.691, 9.482], [5.862, 10.151, 9.497], [8.786, 10.151, 9.493], [4.402, 7.611, 9.493], [7.33, 7.612, 9.493], [2.934, 5.072, 9.494], [5.866, 5.072, 9.491], [1.461, 2.542, 9.492], [4.395, 2.537, 9.496], [-0.008, 0.006, 9.482], [2.925, 0.006, 9.487], [8.79, 8.458, 8.089], [7.325, 10.995, 8.089], [7.325, 5.92, 8.089], [5.86, 8.458, 8.089], [5.86, 3.383, 8.089], [4.395, 5.92, 8.089], [4.395, 0.846, 8.089], [2.93, 3.383, 8.089], [2.93, -1.692, 8.089], [1.465, 0.846, 8.089], [10.254, 10.995, 8.089], [8.79, 13.532, 8.089], [7.325, 12.686, 6.539], [10.255, 12.686, 6.539], [5.86, 10.149, 6.539], [8.79, 10.149, 6.539], [4.395, 7.612, 6.539], [7.325, 7.612, 6.539], [2.93, 5.074, 6.539], [5.86, 5.074, 6.539], [1.465, 2.537, 6.539], [4.395, 2.537, 6.539], [0.0, -0.0, 6.539], [2.93, -0.0, 6.539], [8.79, 8.458, 5.5], [7.326, 10.995, 5.5], [7.326, 5.921, 5.5], [5.861, 8.458, 5.5], [5.861, 3.384, 5.5], [4.396, 5.921, 5.5], [4.396, 0.846, 5.5], [2.931, 3.384, 5.5], [2.931, -1.691, 5.5], [1.466, 0.846, 5.5], [10.255, 10.995, 5.5], [8.79, 13.533, 5.5], [14.508, 13.273, 14.505], [23.606, 23.987, 14.555], [20.195, 12.742, 14.744], [18.959, 19.225, 14.572], [19.245, 15.071, 14.693], [19.906, 21.404, 14.738], [22.635, 21.849, 14.758], [17.499, 13.326, 14.711], [16.147, 10.971, 14.658], [17.585, 17.052, 14.761], [21.784, 19.541, 14.771], [20.686, 17.095, 14.752], [20.75, 23.764, 14.684], [21.974, 26.219, 14.67], [17.122, 12.291, 17.06], [25.846, 24.806, 16.993], [17.148, 15.204, 16.939], [21.47, 18.456, 17.099], [21.456, 15.743, 17.03], [21.438, 21.515, 16.962], [21.499, 24.357, 17.076], [14.958, 13.627, 16.993], [23.584, 25.975, 17.082], [19.348, 13.96, 17.051], [19.333, 19.836, 17.023], [19.182, 16.9, 17.114], [23.597, 20.193, 17.033], [23.689, 23.078, 16.987], [14.597, 12.2, 19.288], [23.387, 24.524, 19.288], [18.992, 12.562, 19.288], [18.992, 18.362, 19.288], [18.992, 15.462, 19.288], [23.387, 18.724, 19.288], [23.387, 21.624, 19.288], [16.795, 13.831, 19.288], [16.795, 10.931, 19.288], [16.795, 16.73, 19.288], [21.19, 19.993, 19.288], [21.19, 17.093, 19.288], [21.19, 22.892, 19.288], [25.584, 23.255, 19.288], [16.326, 12.342, 21.504], [25.116, 24.666, 21.504], [16.326, 15.242, 21.504], [20.721, 18.504, 21.504], [20.721, 15.604, 21.504], [20.721, 21.404, 21.504], [25.116, 21.766, 21.504], [18.524, 11.074, 21.504], [22.918, 25.935, 21.504], [18.524, 13.973, 21.504], [18.524, 19.773, 21.504], [18.524, 16.873, 21.504], [22.918, 20.135, 21.504], [22.918, 23.035, 21.504]]}, "structure_relaxed_by_DFT": {"cell_angstrom": [[4.395, -2.537, 0.0], [8.789, 15.224, 0.0], [0.0, 0.0, 27.004]], "elements": ["Ta", "Ta", "Ta", "Ta", "Ta", "Ta", "Ta", "Ta", "Ta", "Ta", "Ta", "Ta", "N", "N", "N", "N", "N", "N", "N", "N", "N", "N", "N", "N", "Ta", "Ta", "Ta", "Ta", "Ta", "Ta", "Ta", "Ta", "Ta", "Ta", "Ta", "Ta", "N", "N", "N", "N", "N", "N", "N", "N", "N", "N", "N", "N", "Ta", "Ta", "Ta", "Ta", "Ta", "Ta", "Ta", "Ta", "Ta", "Ta", "Ta", "Ta", "N", "N", "N", "N", "N", "N", "N", "N", "N", "N", "N", "N", "Cu", "Cu", "Cu", "Cu", "Cu", "Cu", "Cu", "Au", "Au", "Au", "Au", "Au", "Au", "Au", "Cu", "Cu", "Cu", "Cu", "Cu", "Cu", "Cu", "Au", "Au", "Au", "Au", "Au", "Au", "Au", "Cu", "Cu", "Cu", "Cu", "Cu", "Cu", "Cu", "Au", "Au", "Au", "Au", "Au", "Au", "Au", "Cu", "Cu", "Cu", "Cu", "Cu", "Cu", "Cu", "Au", "Au", "Au", "Au", "Au", "Au", "Au"], "positions_angstrom": [[7.294, 12.719, 12.362], [10.232, 12.71, 12.329], [5.87, 10.16, 12.399], [8.802, 10.174, 12.366], [4.457, 7.607, 12.377], [7.353, 7.6, 12.368], [2.969, 5.042, 12.371], [5.907, 5.023, 12.361], [1.438, 2.524, 12.366], [4.383, 2.525, 12.394], [-0.03, 0.009, 12.329], [2.885, 0.012, 12.353], [8.799, 8.462, 10.925], [7.316, 11.002, 10.927], [7.341, 5.907, 10.922], [5.88, 8.459, 10.928], [5.87, 3.361, 10.927], [4.423, 5.912, 10.928], [4.381, 0.852, 10.921], [2.927, 3.376, 10.925], [11.701, 13.547, 10.897], [1.446, 0.852, 10.906], [10.243, 11.008, 10.907], [8.767, 13.54, 10.9], [7.318, 12.688, 9.485], [10.246, 12.691, 9.477], [5.861, 10.15, 9.497], [8.786, 10.151, 9.49], [4.402, 7.609, 9.494], [7.331, 7.611, 9.492], [2.934, 5.071, 9.493], [5.867, 5.069, 9.491], [1.461, 2.54, 9.489], [4.394, 2.536, 9.495], [-0.009, 0.004, 9.476], [2.924, 0.005, 9.483], [8.79, 8.458, 8.089], [7.325, 10.995, 8.089], [7.325, 5.92, 8.089], [5.86, 8.458, 8.089], [5.86, 3.383, 8.089], [4.395, 5.92, 8.089], [4.395, 0.846, 8.089], [2.93, 3.383, 8.089], [2.93, -1.692, 8.089], [1.465, 0.846, 8.089], [10.254, 10.995, 8.089], [8.79, 13.532, 8.089], [7.325, 12.686, 6.539], [10.255, 12.686, 6.539], [5.86, 10.149, 6.539], [8.79, 10.149, 6.539], [4.395, 7.612, 6.539], [7.325, 7.612, 6.539], [2.93, 5.074, 6.539], [5.86, 5.074, 6.539], [1.465, 2.537, 6.539], [4.395, 2.537, 6.539], [0.0, -0.0, 6.539], [2.93, -0.0, 6.539], [8.79, 8.458, 5.5], [7.326, 10.995, 5.5], [7.326, 5.921, 5.5], [5.861, 8.458, 5.5], [5.861, 3.384, 5.5], [4.396, 5.921, 5.5], [4.396, 0.846, 5.5], [2.931, 3.384, 5.5], [2.931, -1.691, 5.5], [1.466, 0.846, 5.5], [10.255, 10.995, 5.5], [8.79, 13.533, 5.5], [14.518, 13.342, 14.461], [23.565, 23.959, 14.504], [20.19, 12.816, 14.692], [18.967, 19.268, 14.502], [19.198, 15.119, 14.625], [19.912, 21.43, 14.694], [22.56, 21.852, 14.707], [17.466, 13.347, 14.655], [16.141, 10.959, 14.594], [17.58, 17.114, 14.728], [21.775, 19.533, 14.741], [20.678, 17.11, 14.72], [20.696, 23.814, 14.621], [21.997, 26.247, 14.608], [17.15, 12.245, 16.964], [25.842, 24.826, 16.918], [17.153, 15.212, 16.855], [21.514, 18.414, 17.025], [21.491, 15.776, 16.973], [21.451, 21.524, 16.897], [21.552, 24.324, 16.987], [15.012, 13.636, 16.93], [23.576, 25.992, 17.009], [19.348, 13.969, 16.972], [19.389, 19.819, 16.95], [19.181, 16.88, 17.049], [23.601, 20.182, 16.96], [23.736, 23.05, 16.913], [14.586, 12.191, 19.188], [23.375, 24.515, 19.188], [18.981, 12.553, 19.188], [18.981, 18.353, 19.188], [18.981, 15.453, 19.188], [23.376, 18.715, 19.188], [23.376, 21.615, 19.188], [16.783, 13.822, 19.188], [16.783, 10.922, 19.188], [16.783, 16.722, 19.188], [21.178, 19.984, 19.188], [21.178, 17.084, 19.188], [21.178, 22.884, 19.188], [25.573, 23.246, 19.188], [16.315, 12.334, 21.404], [25.104, 24.658, 21.404], [16.315, 15.233, 21.404], [20.71, 18.496, 21.404], [20.71, 15.596, 21.404], [20.71, 21.395, 21.404], [25.104, 21.758, 21.404], [18.512, 11.065, 21.404], [22.907, 25.926, 21.404], [18.512, 13.965, 21.404], [18.512, 19.764, 21.404], [18.512, 16.864, 21.404], [22.907, 20.127, 21.404], [22.907, 23.026, 21.404]]}, "work_of_adhesion_is_capped": "The calculated work to part is larger than the metal's own work of cohesion, so the work of adhesion is the latter. The work to part is the interface's, and a margin of under about 0.1 J/m² doesn't settle which would break first.", "notes_on_the_results": {"warnings": ["The first layer's atoms have moved sideways against one another by 0.8 Å in rms, so that layer has turned or rearranged under the rest of the film, and the results are for that structure. In PET-MAD this placing takes 4.41 J/m² to part, against a median of 4.41 for all 16."]}, "run_times": ["search of a film's placings with PET-MAD (128 atoms): 122 s on 16 vCPUs (AMD EPYC).", "r²SCAN+rVV10 relaxation of a slab, 5 runs (56 to 128 atoms): 129 to 1,722 s each on 16 vCPUs (AMD EPYC, Intel Xeon)."]}